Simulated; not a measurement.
{"formula": "Rb12NpO7", "space_group": "R-3", "property": "electric field gradients and quadrupole couplings", "method": {"name": "r²SCAN+rVV10", "program": "dft", "known_error": "In our tests on 74 crystals, none a known magnet or with a U, 83 quadrupole couplings lay typically 10% from the measured ones, but small ones can be far off, and in four salts with nearly degenerate d orbitals Fe's Mössbauer splittings were mostly 1.6 to 3 times too large."}, "notes": ["The gradients are for atoms at rest. Vzz is the tensor's principal value of largest size. A coupling is the size of eQVzz/h, for the isotope's tabulated quadrupole moment Q (Stone, IAEA, INDC(NDS)-0833, 2021). A site's number counts its element's sites in the structure's order.", "Spin–orbit coupling is left out, which can move the gradients at and beside Np. In our tests it moved some heavy elements' by next to nothing, and Bi's in Bi₂Se₃ by over half.", "The remaining notes are on the crystal's structure and ground state.", "A partly filled 5f shell has several states in r²SCAN, and a calculation can end in one that is up to 0.1 eV per atom above the lowest, with another gap and another ranking of the magnetic orders. In our tests, r²SCAN's volumes for metals with moments on uranium, plutonium or americium ran from 6% too small to 15% too large.", "The ground state's moments on neptunium are the spins alone, without the orbital moments that spin–orbit coupling brings. The real moments on neptunium, and their order, may be quite different, and in many such metals they vanish.", "DFT can miss strong correlation in the 5f bands of neptunium, so the real states at the Fermi level may be quite different.", "Without a U, r²SCAN+rVV10 can turn an insulating oxide or halide with moments into a metal.", "r²SCAN+rVV10 can give a metal moments that are too large, or that the real one lacks, and can choose the wrong order."], "caution": "Some of these results are doubtful; see the notes after them.", "values": {"sites": {"Rb1": {"Vzz_1e21_V_per_m2": 4.61, "asymmetry": 0.95, "Vzz_axis": "at right angles to c", "isotope": "87Rb", "quadrupole_coupling_size_MHz": 14.9, "highest_NQR_line_MHz": 8.49}, "Rb2": {"Vzz_1e21_V_per_m2": -9.54, "asymmetry": 0.88, "isotope": "87Rb", "quadrupole_coupling_size_MHz": 30.8, "highest_NQR_line_MHz": 17.3}, "Np": {"Vzz_1e21_V_per_m2": null}, "O1": {"Vzz_1e21_V_per_m2": -1.09, "asymmetry": 0.22, "isotope": "17O", "quadrupole_coupling_size_MHz": 0.672, "highest_NQR_line_MHz": 0.2}, "O2": {"Vzz_1e21_V_per_m2": 2.73, "asymmetry": 0.03, "isotope": "17O", "quadrupole_coupling_size_MHz": 1.69, "highest_NQR_line_MHz": 0.507}}}, "structure": {"cell": {"a": 16.567, "c": 9.98}, "sites": [["Rb", "18f", 0.0416, 0.1397, 0.3245], ["Rb", "18f", 0.0679, 0.8143, 0.0093], ["Np", "3a", 0, 0, 0], ["O", "3b", 0, 0, 0.5], ["O", "18f", 0.0349, 0.1169, 0.8813]], "relaxed_in": "r²SCAN+rVV10", "starting_structure": "a guess, made by putting other elements into another crystal's structure, and relaxing or resizing it with learned potentials"}, "ground_state": {"method": "r²SCAN+rVV10", "program": "dft", "energy_above_hull_meV_per_atom": 24, "magnetic_order": "antiferromagnetic"}, "notes_on_the_results": {"notes": ["In 10²¹ V/m², Vzz comes out as +8.84 (asymmetry 0.09) at Np. That isn't given as a value, since the f shell may be partly filled, and this calculation can't be relied on for which of its orbitals are filled.", "At O1 and O2, a coarser mesh of k-points may change the gradient by up to a quarter, or by 0.04 × 10²¹ V/m² where it is small.", "The gradients are those of the magnetic state, whose order, uneven filling of the orbitals or slight distortion can give a site a gradient or an asymmetry that the structure's symmetry forbids. Where it makes a site's atoms differ, the largest is given. Vzz runs from +4.42 to +4.61 at Rb1 and from −9.54 to −8.91 at Rb2. An NQR line leaves out the hyperfine field of that order, which would split it.", "Where the asymmetry is near 1, Vzz's sign and axis say little.", "The remaining notes are on the crystal's structure and ground state.", "In its magnetic order, a distortion strains the crystal by up to 0.9% and shifts atoms by up to 0.05 Å, which is averaged out in the structure that is given."]}, "run_times": {"this_property": ["r²SCAN+rVV10 single point with electric field gradients (40 atoms, 80 k-points, spin-polarised): 18 min on 16 vCPUs (Intel Xeon).", "r²SCAN+rVV10 single point with electric field gradients (40 atoms, 40 k-points, spin-polarised): 9.0 min on 32 vCPUs (Intel Xeon).", "Together these used 9.6 vCPU-hours."]}}